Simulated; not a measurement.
{"property": "capture of carriers at a defect's level", "host": "bixbyite In₂O₃", "formula": "In2O3", "space_group": "Ia-3", "defect": "Se on a site of O", "symbol": "Se_O", "level": "(+3/+2)", "method": "Every value is calculated by DFT, and not measured, in our plane-wave PAW DFT code. Each is under its method's name: the screened hybrid HSE06; DD-r²SCAN, which is r²SCAN with a share of 1/ε∞ = 0.232 of unscreened exact exchange; the middle-range hybrid HISS; or plain r²SCAN, whose gap is too narrow. The cell has 160 sites, on r²SCAN's lattice, with one mean-value k-point and smooth cutoffs centred on 510 eV (HSE06 and HISS) and 540 eV (DD-r²SCAN and r²SCAN). Each charge's start came from a search of many sites, shapes and spins in r²SCAN and HSE06. HSE06 relaxed those starts. To find two states that a downhill path joins, one charge's structure is then given the other charge and relaxed. Each method relaxed both states at those spins, and followed each along the line through the minima, with closed shells kept unpolarised. Lower electronic states were searched for at both minima's structures, and not at the other points. The points take a looser SCF tolerance than the default, which moved a test's energy by under 0.2 meV. Where the carrier leaves its orbital on the defect, the difference of the two curves is extended as a straight line. Levels have Kumagai and Oba's correction (Phys. Rev. B 89, 195205), and count from that method's own band edges. The ions beyond the cell are added, as a second vibration that a point charge displaces, to the relaxation energies, Huang–Rhys factors, light, barriers and cross-sections. Cross-sections follow Alkauskas, Yan and Van de Walle (Phys. Rev. B 90, 075202), on each method's anharmonic curves. All take HSE06's electron–phonon coupling with the bands within 26 meV of the edge, uncorrected for the cell's charge, and a point charge's Sommerfeld factor at HSE06's harmonic mean mass. That analysis is by our own code. There is no spin–orbit coupling, dispersion term, vibrational entropy or narrowing of the gap by vibrations.", "lab_check": {"result": "This kind missed most of the marks that were set before it was compared with measurements. Only its levels passed. The figures are HSE06's, mostly for Si, Ge and GaN, and no gate oxide or silicon nitride was checked.", "levels": "Passed in HSE06 and DD-r²SCAN, and missed in the other two. 55 of 57 were found, and missed by 0.13 eV on average (10% of the gap), and by up to 0.67. DD-r²SCAN's missed by 0.13, HISS's by 0.18 and r²SCAN's by 0.28. Differences within a host missed by 0.14 eV, which is 90% of their mean size, though those over 0.2 eV had the right sign in 93% of pairs. The only three in oxides (Ga₂O₃ and ZnO) were all about 0.4 eV too shallow (34 to 71% of their depth). HSE06's gaps of GaN and AlN are 8% too narrow, and the other hybrids' 5 to 16% too wide. Oxides' gaps may be further off.", "relaxation_energies": "Missed. 20 were too large by 0.17 eV on average (53% of the measured mean), as an offset and not a factor, and the other hybrids' were larger still. In GaN about 0.07 eV of that comes from how the measured ones are defined. Changes within a host were good to 28%, and those over 0.1 eV had the right sign in 96% of pairs. Ten phonon energies were 37% too low, largely as they leave out the ions beyond the cell.", "light": "Missed. All 16 energies were too low, by 0.45 eV on average (17%; DD-r²SCAN's missed by 12% and HISS's by 11%) and by up to 1.3 in ZnO, though changes over 0.2 eV within a host all had the right sign. Ten widths in GaN were within 11% on average, but their order was unreliable.", "cross_sections": "Missed badly. 30 of 44 got a value. The 16 that release under three times their relaxation energy were off by a median factor of 10, and by up to 10⁵. The other 14 were off by a median factor of about 6,000, and by up to 10¹⁰ or more, nearly all too low, as were all 7 at attractive centres.", "barriers": "Missed. The cross-sections' own had a value for only 11, which missed by 0.02 eV on average, or as much as their size. Of the 16 classical barriers on the curves, 8 were under 0.1 eV, and the rest were 0.12 to 2.3 eV. So a high barrier or a small cross-section here doesn't show that the real capture is slow."}, "known_error": "A random sample, of 69 levels of 25 defects, was repeated in HSE06 in a cell about twice as large, at one k-point. In gaps over 2 eV the levels moved by 0.3% of the gap on average, the relaxation energies by 1.5% of their mean and the barriers by 5% of theirs. In narrower gaps those were 1.3%, 7% and 27%, the last mostly in a few cases. Cross-sections typically moved under twofold, but at worst by over 10⁵ (in Ge). By the later, fuller set of those repeats, about one in nine distances between the minima, and one in seven Huang–Rhys factors, moved by 10% or more. Searching 26 crossings in all coordinates changed their barriers by about 20% of their mean, and lowered 5 by over 0.1 eV. In a small cell, VASP's HSE06 repeated 172 sums of the two relaxation energies to 0.3% of their mean in the wider gaps, and to 0.5% in the narrower. In one more it ended in another electronic state, and was 55% higher. A barrier that rests on an extended curve is rough. Searching 47 defects again, with three times the random moves, found a state that was over 0.1 eV lower at 5 of their 154 stable charges (3%), all in oxides.", "definitions": "Q is the mass-weighted distance along the straight line from the higher charge's minimum (x = 0) to the lower's (x = 1). A charge's relaxation energy is its energy at the other's structure above its own minimum. Its phonon energy is from the cell's curvature along Q about that minimum, and its Huang–Rhys factor counts the phonons in its relaxation. A barrier on the curves is the least classical energy at which the two states meet, with the carrier at its band's edge. Tunnelling or a crossing off the line can make a real activation energy far lower, and a repulsive centre's field adds to it. Marcus's is (released − λ)²/4λ, for the mean relaxation energy λ, where the two are within twofold. A capture is inverted if it releases more than the final charge's relaxation energy. Light's energies are vertical ones, between the level and that band's edge. They're given where they lie in the gap and both charges keep the carrier on the defect, and don't show that it glows. A width is at half height, for a Gaussian. It takes one vibration along the line for all those in the cell, and so is narrower than they would give wherever soft and stiff ones both take part. A cross-section is for direct capture by many phonons alone, into one final structure, and is the coefficient over √(3kT/m), with the density-of-states mass. It leaves out capture through excited or hydrogen-like states, other vibrations, Auger capture and light, so a real one can be far larger. The carrier is taken to be in its band, though many oxides trap holes by themselves. A host's atom between the sites, with an empty site beside it, has sometimes just swung aside by about 1 Å, with its bonds whole. A small v is a vacancy.", "notes_with_values_in_HSE06_unless_they_name_another_method": ["In this host HSE06 traps a hole with no defect, about 0.12 eV from its band's edge. So a defect binds one only by as much as its level is deeper than that.", "Some of these results are doubtful; see the notes after them."], "band_gap_eV": {"HSE06": 2.6, "DD-r²SCAN": 3.52, "HISS": 3.55, "r²SCAN": 1.67}, "level_above_valence_band_eV": {"HSE06": 1.11, "DD-r²SCAN": 1.56, "HISS": 1.46, "r²SCAN": 0.56}, "distance_between_the_minima_u½Å": {"HSE06": 5.75, "DD-r²SCAN": 5.6, "HISS": 5.52, "r²SCAN": 5.7}, "longest_move_of_an_atom_Å": {"HSE06": 0.38, "DD-r²SCAN": 0.38, "HISS": 0.38, "r²SCAN": 0.35}, "part_of_each_relaxation_energy_from_ions_beyond_the_cell_eV": 0.22, "states": [{"charge": 3, "net_spin_μB": 1, "structure_in_HSE06": "One In lies between the sites, with 3 O at 2.04 to 2.07 Å and 1 Se at 2.57 Å. One Se lies between the sites, with 2 O at 1.80 to 2.29 Å and 4 In at 2.57 to 3.12 Å. A 6-fold site of In is empty, 1.27 Å from the In and 1.32 Å from the Se. A 4-fold site of O is empty, 2.96 Å from the In and 1.79 Å from the Se. The two empty sites are 2.18 Å apart. Those two atoms are 2.57 Å apart.", "relaxation_energy_eV": {"HSE06": 1.06, "DD-r²SCAN": 1.12, "HISS": 1.17, "r²SCAN": 0.91}, "phonon_energy_meV": {"HSE06": 16, "DD-r²SCAN": 17, "HISS": 17, "r²SCAN": 14}, "Huang_Rhys_factor": {"HSE06": 57.0, "DD-r²SCAN": 58.0, "HISS": 58.0, "r²SCAN": 51.0}}, {"charge": 2, "net_spin_μB": 0, "structure_in_HSE06": "One Se lies between the sites, with 1 O at 1.84 Å and 4 In at 2.48 to 3.03 Å. A 4-fold site of O is empty, 1.59 Å from the Se. Of the host's other atoms, these have drawn together: In–In from 3.84 to 3.22 Å and In–In from 3.84 to 3.21 Å. Of the host's other atoms, these have drawn apart: In–O from 2.18 to 2.98 Å and In–O from 2.18 to 2.91 Å.", "relaxation_energy_eV": {"HSE06": 1.29, "DD-r²SCAN": 1.37, "HISS": 1.45, "r²SCAN": 1.14}, "phonon_energy_meV": {"HSE06": 17, "DD-r²SCAN": 18, "HISS": 18, "r²SCAN": 16}, "Huang_Rhys_factor": {"HSE06": 67.0, "DD-r²SCAN": 69.0, "HISS": 71.0, "r²SCAN": 61.0}}], "electron_capture": {"reaction": "Se_O(+3) + e⁻ → Se_O(+2)", "centre": "attractive", "energy_released_eV": {"HSE06": 1.49, "DD-r²SCAN": 1.96, "HISS": 2.09, "r²SCAN": 1.11}, "barrier_rests_on_an_extended_curve_in": "HSE06 and DD-r²SCAN", "barrier_on_the_curves_eV": {"HSE06": 0.01, "DD-r²SCAN": 0.06, "HISS": 0.06, "r²SCAN": 0.0}, "Marcus's_barrier_eV": {"HSE06": 0.02, "DD-r²SCAN": 0.1, "HISS": 0.11, "r²SCAN": 0.0}, "emitted_light_eV": {"HSE06": 0.2, "DD-r²SCAN": 0.59, "HISS": 0.63}, "its_width_at_0_K_eV": {"DD-r²SCAN": 0.45, "HISS": 0.47}, "absorbed_light_that_frees_the_carrier_eV": {"HSE06": 2.55, "DD-r²SCAN": 3.09, "HISS": 3.26}, "doubts_on_the_cross_section": "The coupling along the line is very weak, as it is where symmetry forbids it, so other vibrations, or a band just past the edge, may carry the capture. An attractive centre often captures much faster through its hydrogen-like states.", "direct_multiphonon_cross_section_at_300_K_cm²": {"HSE06": 7.8e-15, "DD-r²SCAN": 1.5e-15, "HISS": 1.2e-15, "r²SCAN": 9.7e-15}, "its_range_among_the_hybrids_in_decades": 0.8, "in_HSE06": {"coupling_eV_per_u½Å": 0.0033, "coupling_taken_at": "Se_O(+2)", "Sommerfeld_factor_at_300_K": 22.0, "coefficient_at_300_K_cm³_per_s": 2e-07, "cross_section_cm²": {"150 K": 1.6e-14, "450 K": 4.8e-15}, "its_activation_energy_near_300_K_eV": -0.03}}, "hole_capture": {"reaction": "Se_O(+2) + h⁺ → Se_O(+3)", "centre": "repulsive", "energy_released_eV": {"HSE06": 1.11, "DD-r²SCAN": 1.56, "HISS": 1.46, "r²SCAN": 0.56}, "barrier_on_the_curves_eV": {"HSE06": 0.0, "DD-r²SCAN": 0.06, "HISS": 0.03, "r²SCAN": 0.05}, "Marcus's_barrier_eV": {"HSE06": 0.0, "DD-r²SCAN": 0.02, "HISS": 0.0, "r²SCAN": 0.05}, "emitted_light_eV": {"HSE06": 0.05, "DD-r²SCAN": 0.43, "HISS": 0.29}, "absorbed_light_that_frees_the_carrier_eV": {"HSE06": 2.41, "DD-r²SCAN": 2.93, "HISS": 2.91}, "doubts_on_the_cross_section": "A point charge overstates the repulsion of so heavy or weakly screened a carrier.", "direct_multiphonon_cross_section_at_300_K_cm²": {"HSE06": "under 1e-24", "DD-r²SCAN": "under 1e-24", "HISS": "under 1e-24", "r²SCAN": "under 1e-24"}, "in_HSE06": {"coupling_eV_per_u½Å": 0.0039, "coupling_taken_at": "Se_O(+3)", "Sommerfeld_factor_at_300_K": 2.3e-10}}, "agreement_between_methods": {"the_level_lies": {"in the gap's lower half": "HSE06, DD-r²SCAN, HISS and r²SCAN"}, "the_lower_barrier_on_the_curves_is": {"neither, within 0.05 eV or both too high": "HSE06, DD-r²SCAN, HISS and r²SCAN"}, "the_electron's_capture_is": {"inverted": "HSE06, DD-r²SCAN and HISS", "not inverted": "r²SCAN"}, "the_hole's_capture_is": {"inverted": "HSE06, DD-r²SCAN and HISS", "not inverted": "r²SCAN"}, "range_of_λ_among_the_hybrids_as_percent_of_its_mean": 11}, "atoms_in_HSE06": {"orbital_that_takes_the_carrier": "By Löwdin's projections at x = 0.5 and one k-point, which can make like atoms differ, it has 38% on Se1 (mostly p), 30% on O5 (mostly p) and 7% on O1 (mostly p), and 1% on the half of the atoms that is furthest from the defect.", "bonds_and_near_distances_that_change_most_Å_from_+3_to_+2": ["Se1–O5 2.29 → 2.86", "In3–Se1 3.400 → 3.031", "In2–Se1 2.864 → 2.651", "In6–O1 2.443 → 2.585", "In7–O5 2.211 → 2.090", "In5–Se1 3.118 → 3.230", "O1–In8 2.346 → 2.250"], "columns": "atom | place at x = 0, in Å from the defect's middle | move to x = 1, in Å | moments at x = 0 and 1, in μB | Bader charges likewise", "nearest_atoms": ["In1 | -1.04 -1.12 0.50 | 0.18 0.10 -0.23 | 0.01 0.00 | 1.80 1.77", "Se1 | 0.32 0.56 -0.90 | 0.04 0.34 0.17 | 0.38 0.00 | 0.37 0.02", "O1 | -1.23 1.19 -1.56 | -0.02 0.15 0.07 | 0.09 0.00 | -1.16 -1.17", "O2 | 0.71 -1.90 1.21 | -0.01 -0.02 -0.01 | 0.00 0.00 | -1.28 -1.28", "O3 | -1.86 -1.78 -1.25 | -0.02 0.00 -0.04 | 0.00 0.00 | -1.28 -1.28", "O4 | -1.83 0.64 1.26 | 0.00 -0.07 -0.01 | 0.01 0.00 | -1.28 -1.29", "O5 | 1.05 -1.44 -1.76 | 0.03 -0.20 -0.07 | 0.32 0.00 | -1.14 -1.30", "In2 | 2.25 2.62 -0.39 | 0.02 0.09 0.03 | 0.03 0.00 | 1.89 1.88", "In3 | -0.47 2.19 1.98 | 0.04 -0.02 -0.07 | 0.02 0.00 | 1.93 1.91", "In4 | 1.97 -0.61 2.47 | -0.01 0.00 -0.02 | 0.00 0.00 | 1.93 1.92", "O6 | 0.66 0.92 3.20 | 0.01 0.00 -0.01 | 0.01 0.00 | -1.30 -1.30", "O7 | 0.99 3.50 1.10 | 0.01 0.13 0.01 | 0.03 0.00 | -1.29 -1.30", "O8 | -1.67 -1.38 3.22 | -0.03 -0.02 0.10 | 0.00 0.00 | -1.32 -1.32", "In5 | 2.56 -0.39 -2.85 | -0.09 -0.02 0.06 | 0.00 0.00 | 1.98 1.97", "In6 | -2.56 -0.41 -2.84 | 0.00 -0.01 -0.01 | 0.00 0.00 | 1.99 1.98", "In7 | -0.37 -2.97 -2.50 | 0.03 -0.04 -0.03 | 0.01 0.00 | 1.98 1.98", "In8 | -3.01 1.86 -0.19 | 0.01 0.00 0.01 | 0.01 0.00 | 1.98 1.98"]}, "curves_in_HSE06": {"columns": "x | Q in u½Å | the cell's energy in eV above its own minimum, of Se_O(+3) | of Se_O(+2). Brackets mark a point that the curve leaves out, as one charge's electrons are changing their state there or before it, and a dash one that wasn't obtained.", "points": ["-1.52 | -8.76 | (3.547) | –", "-1.16 | -6.64 | (1.216) | –", "-0.77 | -4.42 | 0.622 | –", "-0.39 | -2.24 | 0.152 | (1.829)", "0.00 | 0.00 | 0.000 | 1.071", "0.25 | 1.44 | 0.058 | 0.609", "0.50 | 2.87 | 0.225 | 0.272", "0.75 | 4.31 | 0.490 | 0.068", "1.00 | 5.75 | 0.840 | 0.000", "1.36 | 7.80 | 1.473 | 0.144", "1.73 | 9.93 | (2.147) | 0.611", "2.09 | 12.01 | – | 1.417", "2.45 | 14.10 | – | 2.623"]}, "host_crystal": {"primitive_cell_Å": ["5.0785 5.0785 5.0785", "5.0785 -5.0785 -5.0785", "-5.0785 5.0785 -5.0785"], "supercell_matrix": [[-1, 1, 0], [-1, -1, -2], [-1, -2, -1]], "nearest_image_Å": 14.4, "means_over_directions_in_r²SCAN": {"optical_permittivity": 4.31, "static_permittivity": 10.5, "mean_longitudinal_optical_phonon_meV": 70}, "masses_of_one_band_and_valley_in_HSE06": {"electron": {"density_of_states": 0.22, "harmonic_mean": 0.22}, "hole": {"density_of_states": 5.0, "harmonic_mean": 4.4}}}, "notes_on_the_results": {"notes_with_values_in_HSE06_unless_they_name_another_method": ["In Se_O(+3), Se has left its site.", "Se_O(+3) is never the lowest charge (a negative U), by at least 0.91 eV: +4 and +2 are equal at 1.10 eV from the valence band's edge.", "This Se_O(+2) lies 0.93 eV above the lowest that was found at that charge, and so is metastable. The level between the two charges' lowest states is at 0.18 eV from the valence band's edge.", "In Se_O(+2), Se has left its site."]}, "run_times": ["HSE06 relaxation and search for lower electronic states in our DFT code, 4 runs (160 atoms): 24 to 40 s each on one H100.", "HSE06 in our DFT code: both charges' relaxations, the points of both curves, and the searches for lower electronic states (160 atoms): 199 s on one H100.", "HSE06 relaxation of the perfect supercell, and band edges in the primitive cell, in our DFT code (160 atoms): 18 s on one H200.", "HSE06 electron–phonon couplings with the band edges in our DFT code (160 atoms): 219 s on one H100.", "DD-r²SCAN in our DFT code: both charges' relaxations, the points of both curves, and the searches for lower electronic states (160 atoms): 264 s on one H100.", "DD-r²SCAN relaxation of the perfect supercell, and band edges in the primitive cell, in our DFT code (160 atoms): 17 s on one H100.", "HISS in our DFT code: both charges' relaxations, the points of both curves, and the searches for lower electronic states (160 atoms): 256 s on one H100.", "HISS relaxation of the perfect supercell, and band edges in the primitive cell, in our DFT code (160 atoms): 38 s on one H200.", "r²SCAN in our DFT code: both charges' relaxations, the points of both curves, and the searches for lower electronic states (160 atoms): 1,165 s on 32 vCPUs (AMD EPYC 9755).", "r²SCAN relaxation of the perfect supercell, and band edges in the primitive cell, in our DFT code (160 atoms): 28 s on 32 vCPUs (AMD EPYC)."]}